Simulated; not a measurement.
{"formula": "Au6InSb", "space_group": "P4/mmm", "property": "plasma frequency and Fermi velocity", "method": {"name": "r²SCAN", "program": "The DFT code and BoltzTraP2 26.3.1", "known_error": "In our tests on 28 metals, its plasma frequencies missed the measured ones by 13% in the median and were mostly too high, most of all in the magnets Fe and FeSn, at 1.7 and 2.6 times the measured."}, "notes": ["BoltzTraP2 interpolated the bands from 2176 irreducible k-points. The sums over the Fermi surface are at 300 K, without spin–orbit coupling. The plasma frequency is Drude's, unscreened. All electrons are taken to have one mean free path λ, which isn't calculated. Correlations that make electrons heavier are left out."], "caution": "The crystal's structure or ground state is in some doubt; see the notes after the results.", "values": {"plasma_frequency_eV": 5.92, "rms_fermi_velocity_1e5_m_per_s": 8.59, "resistivity_times_mean_free_path_1e-16_ohm_m2": 12.6, "lowest_plasma_frequency_eV": 5.12, "highest_plasma_frequency_eV": 6.29, "resistivity_times_mean_free_path_along_best_axis_1e-16_ohm_m2": 11.4, "resistivity_times_mean_free_path_along_worst_axis_1e-16_ohm_m2": 16.1}, "structure": {"cell": {"a": 4.175, "c": 8.712}, "sites": [["Au", "1a", 0, 0, 0], ["Au", "1b", 0, 0, 0.5], ["Au", "4i", 0, 0.5, 0.24], ["In", "1c", 0.5, 0.5, 0], ["Sb", "1d", 0.5, 0.5, 0.5]], "relaxed_in": "r²SCAN", "starting_structure": "a calculated one from the Alexandria database"}, "ground_state": {"method": "r²SCAN", "program": "dft", "energy_above_hull_meV_per_atom": 86, "magnetic_order": "none"}, "notes_on_the_results": {"notes": ["The plasma frequency is 6.29 eV in the ab plane and 5.12 along c, with a root mean square of 5.92. On their own k-mesh, these sums have 0.35 states per eV and atom at the Fermi level.", "The resistivity times λ is 11.4 × 10⁻¹⁶ Ω m² in the ab plane and 16.1 along c, with a harmonic mean of 12.6.", "The remaining notes are on the crystal's structure and ground state.", "Another structure of this formula, one from Alexandria in space group I4/mmm, lies 27 meV per atom below the crystal."]}, "run_times": {"this_property": ["r²SCAN single point with band energies, 2 runs (8 atoms, 294 k-points): 36 s (bands at 60 k-points) and 53 s (bands at 135 k-points) on 4 vCPUs (Intel Xeon).", "r²SCAN single point with band energies, 8 runs (8 atoms, 294 k-points): from 10 s (bands at 320 k-points) to 38 s (bands at 1,088 k-points) on 16 vCPUs, summing to 3.0 min.", "BoltzTraP2, band interpolation and Boltzmann transport, 5 runs (8 atoms): from 7 s (4 bands, 60 irreducible k-points) to 43 s (5 bands, 2,176 irreducible k-points) on 4 vCPUs (AMD EPYC), summing to 84 s.", "Together these used 60 vCPU-minutes."]}}